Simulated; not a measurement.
{"formula": "CaAu4Bi", "space_group": "F-43m", "property": "orbital make-up of the electronic states", "method": {"name": "r²SCAN, with Löwdin's projections of the states", "program": "our DFT code", "known_error": "In our tests on 61 crystals, our DFT code and VASP agreed within 0.05 eV on a centre and 1 point on a share nine times in ten, but another choice of orbitals often changes a share by 10 to 60% of itself, and typically moves a centre by 0.1 eV, or by 0.3 for an early metal's d and 0.7 for a metal's p."}, "notes": ["Our DFT code projects the states on free atoms' orbitals, made orthogonal by Löwdin's method, and our own script averages over energy, so counts and shares are approximate.", "A shell's centre is the mean energy of the middle 80% of its filled states, over all its element's atoms, and its marks are the means around their 10% and 90% points. Its count includes its share of the bonds, so a formally empty shell has one too.", "Energies are from the Fermi level, and states are counted down to −12 eV, or −17 for Bi 6s and Bi 6p. A shell may have gaps between its marks, so its centre is a mean and needn't be a level. Weight in a distant band can pull a mark far out, and the centre too.", "Densities of states are of both spins, and are converged to about 5%, except beside narrow peaks and in dips. Those at the Fermi level are averaged over about 0.1 eV, so beside a steep edge they take in its tail.", "The empty d shell of Ca is projected on for the shares, and not for the counts.", "The d shell of Ca is wide enough to take in part of the neighbours' states, so its weight at the Fermi level can be too high.", "These states are calculated without spin–orbit coupling, which would split Au 5d and Bi 6p."], "caution": "Some of these results are doubtful; see the notes after them.", "structure": {"cell": {"a": 7.992}, "sites": [["Ca", "4a", 0, 0, 0], ["Au", "16e", 0.6254, 0.6254, 0.6254], ["Bi", "4c", 0.25, 0.25, 0.25]], "relaxed_in": "r²SCAN", "starting_structure": "a calculated one from the Materials Project"}, "values": {"filled_shells": {"Au 5d": {"electrons_per_atom": 9.8, "centre_eV": -4.35, "lower_mark_eV": -6.0, "upper_mark_eV": -2.6}, "Bi 6s": {"electrons_per_atom": 1.9, "centre_eV": -10.85, "lower_mark_eV": -11.5, "upper_mark_eV": -4.7}, "Bi 6p": {"electrons_per_atom": 3.8, "centre_eV": -2.68, "lower_mark_eV": -6.0, "upper_mark_eV": -0.5}}, "states_at_the_fermi_level_per_eV_per_atom": 0.37, "mean_states_per_eV_per_atom_in_ranges_from_the_fermi_level": {"−1.5 to 0 eV": 0.48, "−0.3 to 0 eV": 0.4, "0 to 0.3 eV": 0.31, "0 to 1.5 eV": 0.26}, "shares_at_the_fermi_level_percent": {"Bi 6p": 31, "Au 5d": 13, "Ca 3d": 9, "Bi 6s": 3, "the rest": 45}, "states_at_the_fermi_level_per_eV_per_atom_of_its_element": {"Ca 3d": 0.2, "Au 5d": 0.074, "Bi 6s": 0.059, "Bi 6p": 0.69}}, "ground_state": {"method": "r²SCAN", "program": "our DFT code", "energy_above_hull_meV_per_atom": 8, "magnetic_order": "none"}, "notes_on_the_results": {"notes": ["Within 1.5 eV of the Fermi level the density of states, per eV and atom and averaged over about 0.1 eV, is highest (0.90) at −0.90 eV. It stays above half of that from −1.23 to −0.68 eV. Within 1.5 eV of the Fermi level it is lowest (0.007) at +0.85 eV.", "The rest of the states lies in shells that aren't named, such as most elements' outer s, or in no orbital, as between the atoms. At the Fermi level it is so large that the named shells are a poor description. Most metals' empty p shells aren't projected on, so their neighbours' counts and shares take in part of that weight.", "The remaining notes are on the crystal's structure and ground state.", "Spin–orbit coupling takes the ground state's density of states at the Fermi level from 0.37 to 0.49 per eV per atom."]}, "run_times": {"this_property": ["Our DFT code, r²SCAN single point with density of states, 2 runs (6 atoms, 8×8×8 k-mesh, 14×14×14 k-mesh for the density of states): 37 to 38 s each on 4 vCPUs (AMD EPYC).", "Of these, the runs added for the analysis of the shells (methods run: r²SCAN) used 2.5 vCPU-minutes.", "Of these, the runs added for the analysis of the Fermi level (methods run: r²SCAN) used 2.5 vCPU-minutes.", "A calculation may also rest on runs that weren't added for it."]}}